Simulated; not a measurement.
{"what": "The least recoil energy that knocks HfBr off a surface, as in sputtering and in the ion step of plasma atomic layer etching", "surface": "bare amorphous HfO₂, then modified (O replaced by 2 Br: 6 in the cell, or 5.0 per nm²)", "kick": "It's given to the group HfBr, led by its Hf, with ligands that it shared with its neighbours, along the outward normal. All its atoms get the same velocity, whereas a real collision usually hits one. Of a recoil of the Hf alone, only 69% would be the motion of the group as a whole, so its threshold could be quite different.", "series": "Other records change the material, its ending, the modifier, its coverage, the kicked atoms or the angle.", "method": "Born–Oppenheimer molecular dynamics in plane-wave PAW DFT, with r²SCAN in VASP, a cutoff of 400 eV and no dipole correction. It has Γ alone, Gaussian smearing of 0.08 eV, whose free energy it follows, and the PAW files Br, H, Hf_pv and O.", "search": "The kicked atoms are given one common velocity, and the rest start still, at 0 K. Velocity Verlet moves them on VASP's forces, with no thermostat and a time step that keeps each move under about 0.1 Å. As bonds stretch, the electrons are solved again from spin-polarised starts, and a lower state is taken. A trial near the threshold then goes back to about where that state became the lower. The energy that it still gains is added to the outward motion of the kicked atoms and their ligands. A trial ends once the leading atom has turned back, or has come clear, with whatever it carries, by 2.5 Å more than the covalent radii's sum and at least 4 Å, or by 0.8 Å less once it's over the whole slab and pulled by under 0.2 eV/Å. One that does neither in 1.6 ps or 700 steps, or that nears the slab's next image, counts as not leaving. One that is clear counts as leaving if it has energy to spare. That is its kinetic energy along the normal, less the binding that remains and the numerical drift of the total energy, of which a hot molecule, or one with atoms that weren't kicked, is charged only its rise's share. The binding comes from the slab and the fragment calculated apart, each neutral and as it stands. Kicks are tried until one that takes it off and one that doesn't lie within 6%. That assumes that a stronger kick never does less, which can fail where the atom runs into others or can take them with it.", "limits": "This is one site and one direction, and counts only the first flight. What leaves is taken to be neutral, and the electrons stay in their lowest state that was found. Their total spin is free to change, which a real flight may be too quick for, and would then cost more. There are no vibrations, which would spread the threshold, and no spin–orbit coupling, which would lower it for a heavy open-shell atom. It isn't the ion energy at which sputtering begins, since an ion passes on only part of its energy, and that has to be turned outwards.", "check_against_measurements": "Three thresholds in r²SCAN were checked against electron-beam damage. A threshold's largest part is the energy to free an atom, which was checked by 24 elements' cohesive energies, without zero-point or spin–orbit terms. In r²SCAN those are a mean of 0.36 eV (6%) off, and the differences between elements 0.51 eV (25%), of which 94% have the right sign. The three thresholds meet the marks that were set beforehand, and those differences miss theirs, of 20%. Neither check has a surface of this sort, so it's unchecked.", "slab": "Hf₂₈Br₁₂H₆O₅₃, over 119 Å². The slab was cut from a glass that the learned potential PET-MAD-S 1.6 quenched from the melt, and that r²SCAN+rVV10 relaxed to zero stress. Its lower part is held, and carries three split water molecules. That potential placed the water, and annealed the slab, and r²SCAN+rVV10 then chose among several forms. Of the surface before its modification: This is one patch of 1.2 nm² of one glass, whose sites differ from each other and from other patches'. The modified layer is the lowest, in r²SCAN+rVV10 in our DFT code, of those that learned potentials proposed after 10,237 trial structures. A plasma leaves a layer that is less ordered, and often thicker. Its lattice is r²SCAN+rVV10's, from our DFT code. Its free atoms were relaxed in r²SCAN in VASP, to a largest force of 0.04 eV/Å.", "threshold_in_r²SCAN": {"no_threshold": "The search was stopped unfinished, for want of computing time. A kick of 22.88 eV took the Hf off, as HfBr₃O. The threshold may be much lower."}, "the_kicked_atoms": {"about": "In r²SCAN, before the kick. Bonds are judged by distance, up to 1.25 times the covalent radii's sum, but none is counted between a compound's cations, and only one for an H on a non-metal. Bader's charges scatter by about 0.1 e between like atoms.", "kicked_mass_Da": 258.4, "depth_of_the_Hf_under_the_highest_atom_Å": 5.02, "bonds_to_the_rest_Å": {"Hf–O": [1.96, 1.99, 2.01], "Hf–Br": [2.73, 2.78], "Br–Hf": [2.73]}, "bonds_within_the_group_Å": {"Hf–Br": [2.72]}, "in_the_way": "Going straight, a kicked Hf would pass 2.08 Å from Br 91. They're 2.74 Å apart at rest, and their covalent radii sum to 2.95. That atom is carried off too.", "Bader_charges_e": {"the_kicked_Hf": 2.45, "the_whole_group": 1.85, "mean_of_the_atoms_that_hold_it": {"Br": -0.6, "Hf": 2.54, "O": -1.28}}, "the_slab's_gap_on_these_k_points_eV": 3.29}, "frozen_removal_energy": {"about": "The energy to take the kicked atoms far away with every atom frozen, theirs and the slab's, as single points on the r²SCAN structure. The slab and the free atoms are each neutral, and each the lowest that a few starting spins led to. The other methods start from r²SCAN's electronic states, and only rVV10 has long-range dispersion. Nothing relaxes, so it's more than a desorption energy.", "eV": {"r²SCAN": 18.66, "r²SCAN+rVV10": 19.18, "PBEsol": 18.39, "RPBE": 15.99, "HSE06": 18.75}, "the_methods": "agree that it costs energy", "spread_eV": 3.19, "spread_%_of_r²SCAN's": 17.1, "moments_in_r²SCAN_μB": {"free HfBr": 1, "the slab that is left": 3.0}}, "trials_in_r²SCAN": [{"kick_eV": 22.88, "outcome": "HfBr₃O leaves", "after_fs": 515, "steps_calculated": 261, "highest_rise_of_the_group's_centre_Å": 8.47, "kinetic_energy_along_the_normal_eV": 3.26, "binding_that_remains_eV": 0.98, "spare_eV": 1.99, "gained_by_changes_of_spin_state_eV": 0.04, "drift_of_the_total_energy_%_of_the_kick": 3.6}, {"kick_eV": 26.43, "outcome": "HfBr₃O leaves", "after_fs": 431, "steps_calculated": 216, "highest_rise_of_the_group's_centre_Å": 9.1, "kinetic_energy_along_the_normal_eV": 6.37, "binding_that_remains_eV": 0.68, "spare_eV": 5.38, "gained_by_changes_of_spin_state_eV": 0.01, "drift_of_the_total_energy_%_of_the_kick": 2.5}], "the_slowest_flight_that_left": {"about": "In r²SCAN, after the kick of 22.88 eV. The rise, the kinetic energy and the pull are along the normal, for the centre of mass of the kicked atoms with any ligands that hung on them, less any that have broken away. Their moment is that within the PAW spheres, which hold only part of it.", "columns": ["fs", "rise_Å", "kinetic_energy_eV", "the_cell's_potential_energy_eV", "pull_back_eV_per_Å", "moment_μB"], "rows": [[14.05, 0.57, 20.12, 2.51, 7.66, 0.0], [28.02, 1.08, 15.94, 5.83, 7.97, 0.0], [42.93, 1.56, 12.7, 7.39, 5.29, 0.0], [58.8, 2.03, 10.57, 7.85, 4.27, 0.0], [76.84, 2.51, 8.22, 8.06, 5.71, 0.0], [98.43, 3.02, 7.8, 9.41, -3.86, 0.0], [121.68, 3.56, 6.15, 11.79, 4.42, 0.0], [144.75, 4.01, 5.28, 12.29, -7.87, 0.0], [169.1, 4.51, 4.52, 13.69, 5.66, 0.0], [199.59, 5.01, 4.49, 13.25, 2.04, 0.0], [234.53, 5.51, 1.99, 14.59, -9.76, 0.0], [274.91, 6.0, 1.62, 12.58, -1.02, 0.0], [318.0, 6.53, 2.41, 14.04, -1.83, 0.05], [357.95, 7.01, 2.12, 15.02, -3.59, 0.07], [401.12, 7.53, 1.79, 14.83, -0.81, 0.08], [449.86, 8.02, 0.95, 14.55, 1.05, 0.07]], "as_HfBr₃O_comes_clear": {"angle_from_the_normal_deg": 15, "kinetic_energy_of_its_sideways_motion_eV": 0.22, "kinetic_energy_of_its_rotation_and_vibration_eV": 3.29, "kinetic_energy_of_the_slab_eV": 3.38, "largest_move_of_an_atom_of_the_slab_Å": 1.98}}, "tests_of_the_method": {"The frozen removal energy in r²SCAN on a shifted 2×2 mesh": {"eV": 18.68, "difference_eV": 0.02, "difference_%": 0.1}}, "structure": {"about": "In Å, with atoms counted from 0.", "cell": [[11.045, 0.0, 0.0], [-0.301, 10.819, 0.0], [0.0, 0.0, 28.9]], "symbols": ["O", "O", "O", "Hf", "Hf", "O", "O", "O", "Hf", "O", "Hf", "Hf", "O", "O", "O", "O", "O", "Hf", "O", "Hf", "Hf", "O", "O", "O", "O", "O", "O", "Hf", "O", "O", "Hf", "O", "Hf", "Hf", "O", "Hf", "O", "O", "O", "Hf", "O", "H", "H", "O", "H", "H", "O", "H", "H", "O", "Hf", "O", "O", "O", "O", "O", "Hf", "Hf", "O", "O", "Hf", "O", "O", "Hf", "O", "O", "O", "O", "Hf", "O", "Hf", "O", "Hf", "O", "O", "O", "O", "Hf", "Hf", "Hf", "O", "O", "Hf", "O", "Hf", "O", "Br", "Br", "Br", "Br", "Br", "Br", "Br", "Br", "Hf", "Br", "Br", "Br", "Br"], "positions": [[4.261, 1.958, 4.916], [9.528, 8.735, 4.066], [10.165, 4.413, 4.75], [1.026, 4.792, 4.981], [-0.088, 9.996, 4.558], [4.146, 7.474, 2.655], [6.901, 8.256, 4.61], [1.971, 3.436, 3.627], [3.057, 7.979, 4.209], [5.046, 4.194, 6.951], [2.333, 1.742, 4.914], [5.618, 2.347, 6.356], [9.872, 0.572, 5.287], [7.57, 2.533, 5.751], [1.544, 9.102, 3.87], [0.983, 5.385, 6.872], [2.018, 6.307, 4.3], [8.725, 8.243, 5.782], [9.403, 6.454, 6.39], [8.717, 4.309, 6.109], [5.617, 9.168, 6.042], [10.53, 9.066, 6.431], [4.279, 2.08, 8.061], [5.564, 0.263, 6.567], [1.72, 0.124, 5.932], [3.958, 7.954, 6.117], [6.887, 7.56, 6.973], [8.797, 1.012, 6.78], [7.66, 9.826, 6.836], [9.74, 2.813, 7.216], [-0.152, 6.857, 7.828], [7.726, 4.499, 7.956], [0.732, 10.249, 7.7], [0.517, 3.438, 7.92], [1.548, 3.061, 6.13], [6.206, 5.764, 7.69], [1.466, 8.172, 7.661], [6.846, 1.814, 8.203], [5.192, 9.052, 8.168], [3.387, 7.977, 8.179], [6.962, 5.309, 5.578], [6.879, 6.044, 4.958], [6.892, 8.544, 3.691], [1.034, 0.885, 3.479], [0.503, 1.544, 3.021], [2.618, 3.776, 3.006], [4.565, 9.685, 4.312], [4.377, 10.627, 4.22], [3.936, 6.808, 2.0], [4.194, 6.144, 8.358], [4.076, 3.956, 8.811], [9.406, 8.003, 8.71], [10.002, 0.218, 8.186], [10.345, 5.046, 8.681], [5.87, 4.433, 9.602], [2.766, 10.197, 8.558], [5.091, 0.28, 8.648], [7.423, 8.822, 8.763], [0.985, 1.502, 8.379], [3.831, 2.962, 10.69], [7.423, 3.12, 9.568], [-0.065, 3.11, 10.19], [0.361, 6.898, 10.004], [-1.799, 4.888, 15.403], [6.858, 7.0, 9.506], [0.337, 9.952, 9.731], [4.296, 0.277, 10.583], [6.45, 10.431, 9.674], [10.727, 1.048, 9.942], [8.336, 4.556, 10.75], [10.315, 5.135, 10.656], [8.793, 1.635, 10.295], [2.184, 10.068, 10.713], [2.107, 4.016, 9.15], [6.374, 1.946, 10.972], [8.577, 9.633, 10.348], [2.944, 8.162, 10.223], [10.181, 8.474, 10.694], [7.425, 11.079, 11.286], [4.666, 1.637, 11.947], [1.573, 1.181, 11.01], [1.148, 5.063, 11.538], [1.867, 3.193, 11.068], [0.914, 8.671, 11.765], [1.949, 6.96, 11.581], [-1.871, 6.813, 11.4], [4.397, 5.912, 11.778], [2.948, 2.979, 13.57], [7.663, 3.841, 16.969], [9.831, 10.812, 12.645], [6.634, 8.556, 12.492], [6.643, 0.993, 13.724], [3.423, -0.487, 13.242], [1.882, 6.876, 14.108], [7.226, 6.164, 11.254], [-4.066, 5.095, 13.742], [9.277, 7.336, 15.513], [-0.915, 3.629, 13.306], [0.253, 4.364, 16.658]], "held_atoms": [0, 1, 2, 3, 4, 5, 6, 7, 8, 9, 10, 11, 12, 13, 14, 15, 16, 17, 18, 19, 20, 21, 22, 23, 24, 25, 26, 27, 28, 29, 30, 31, 32, 33, 34, 35, 36, 37, 38, 39, 40, 41, 42, 43, 44, 45, 46, 47, 48], "kicked_atoms": [79, 87], "direction_of_the_kick": [0, 0, 1], "moves_of_over_0.2_Å_by_the_end_of_the_trial_at_22.88_eV": {"O 59": [0.21, -0.44, 11.13], "Hf 63": [0.17, 0.35, 0.34], "O 73": [0.1, -0.11, -0.17], "Hf 78": [-0.17, 0.2, -0.08], "Hf 79": [-1.08, -0.25, 8.79], "Hf 84": [-0.13, 0.06, -0.2], "Br 86": [-0.43, -1.51, 0.16], "Br 87": [2.51, -3.12, 7.75], "Br 88": [0.45, 1.76, 0.79], "Br 90": [-0.27, 0.27, -0.09], "Br 91": [-3.16, 1.38, 5.06], "Br 92": [-2.23, 1.14, 8.02], "Br 93": [1.17, 0.47, -0.49], "Br 95": [-0.14, 0.38, 0.09], "Br 96": [0.65, 0.21, -0.42], "Br 97": [-0.21, 0.31, 0.4], "Br 98": [0.16, 0.4, 0.36]}}, "run_times": ["r²SCAN relaxation in VASP (99 atoms): 1,670 s on 16 vCPUs (AMD EPYC).", "single point in VASP (r²SCAN), 6 runs (94 to 99 atoms): 228 to 1,783 s each on 16 vCPUs (AMD EPYC, Intel Xeon).", "single points of a free atom or molecule in VASP, in several spin states (r²SCAN), 3 runs (2 to 5 atoms): 250 to 773 s each on 16 vCPUs (AMD EPYC).", "a leg of a r²SCAN trajectory in VASP, 30 runs (99 atoms): 3,134 to 8,253 s each on 16 vCPUs (AMD EPYC, Intel Xeon).", "single points in VASP (r²SCAN, r²SCAN+rVV10, PBEsol, RPBE), 2 runs (97 to 99 atoms): 489 to 1,048 s each on 16 vCPUs (AMD EPYC).", "single points of a free atom or molecule in VASP, in several spin states (r²SCAN, r²SCAN+rVV10, PBEsol, RPBE) (2 atoms): 462 s on 16 vCPUs (Intel Xeon).", "r²SCAN single point in VASP, with Bader's charges by critic2 (99 atoms): 262 s on 16 vCPUs (Intel Xeon).", "single points in VASP (r²SCAN, HSE06), 2 runs (97 to 99 atoms): 1,149 to 5,448 s each on 16 vCPUs (Intel Xeon).", "single points of a free atom or molecule in VASP, in several spin states (r²SCAN, HSE06) (2 atoms): 429 s on 16 vCPUs (AMD EPYC)."]}